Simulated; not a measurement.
{"formula": "Tm5Ru2", "space_group": "C2/c", "property": "plasma frequency and Fermi velocity", "method": {"name": "r²SCAN", "program": "Our DFT code and BoltzTraP2 26.3.1", "known_error": "In our tests on 28 metals, its plasma frequencies missed the measured ones by 13% in the median and were mostly too high, most of all in the magnets Fe and FeSn, at 1.7 and 2.6 times the measured."}, "notes": ["BoltzTraP2 interpolated the bands from 3736 irreducible k-points. The sums over the Fermi surface are at 300 K, without spin–orbit coupling. The plasma frequency is Drude's, unscreened. All electrons are taken to have one mean free path λ, which isn't calculated. Correlations that make electrons heavier are left out.", "The remaining notes are on the crystal's structure and ground state.", "Tm is calculated as trivalent, with its 4f electrons held in the core, so their moment and levels are left out. Its PAW file is pslibrary's, regenerated with an added f projector that was set by agreement with VASP."], "structure": {"cell": {"a": 15.381, "b": 6.212, "c": 7.165, "beta": 97.32}, "sites": [["Tm", "4e", 0, 0.0795, 0.25], ["Tm", "8f", 0.093, 0.3866, 0.9132], ["Tm", "8f", 0.2167, 0.0753, 0.3162], ["Ru", "8f", 0.1107, 0.2154, 0.5764]], "relaxed_in": "r²SCAN", "starting_structure": "a calculated one from the Materials Project"}, "values": {"plasma_frequency_eV": 1.98, "rms_fermi_velocity_1e5_m_per_s": 2.31, "resistivity_times_mean_free_path_1e-16_ohm_m2": 31.5, "lowest_plasma_frequency_eV": 1.63, "highest_plasma_frequency_eV": 2.13, "resistivity_times_mean_free_path_along_best_axis_1e-16_ohm_m2": 27.4, "resistivity_times_mean_free_path_along_worst_axis_1e-16_ohm_m2": 43.6}, "ground_state": {"method": "r²SCAN", "program": "our DFT code", "energy_above_hull_meV_per_atom": 0, "magnetic_order_without_4f_moments": "none"}, "notes_on_the_results": {"notes": ["The plasma frequency is 2.13 eV at 11° from c, 2.12 along b and 1.63 at 11° from the normal to the bc plane, with a root mean square of 1.98. On their own k-mesh, these sums have 0.68 states per eV and atom at the Fermi level.", "The resistivity times λ is 27.4 × 10⁻¹⁶ Ω m² at 11° from c, 27.9 along b and 43.6 at 11° from the normal to the bc plane, with a harmonic mean of 31.5."]}, "run_times": {"this_property": ["Our DFT code, r²SCAN single point with band energies, 13 runs (14 atoms, 162 k-points): from 19 s (bands at 69 k-points) to 81 s (bands at 934 k-points) on 16 vCPUs (AMD EPYC), summing to 11 min.", "BoltzTraP2, band interpolation and Boltzmann transport, 4 runs (14 atoms): from 3 s (9 bands, 69 irreducible k-points) to 11 s (10 bands, 1,357 irreducible k-points) on 4 vCPUs (AMD EPYC), summing to 22 s.", "BoltzTraP2, band interpolation and Boltzmann transport (14 atoms, 10 bands, 3,736 irreducible k-points): 31 s on 32 vCPUs (Intel Xeon).", "Together these used 3.3 vCPU-hours."]}}